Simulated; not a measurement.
{"formula": "IrAs3", "space_group": "Im-3", "property": "surface energy and band edges", "of": {"face": "(1 0 0)", "terminations": ["As, with As at 1.26 Å and Ir at 2.13 Å beneath it as cut", "As, with Ir at 0.86 Å beneath it as cut"]}, "method": {"name": "r²SCAN on a slab", "program": "dft"}, "notes": ["The cut breaks 5.5 As–As (2.47 to 2.59 Å) and 5.5 Ir–As (2.45 Å) bonds per nm², for the two new faces together.", "The slab's two sides differ, so its energy and stress are their means, and any pair of numbers is in the order of the terminations.", "The slab is bare and stoichiometric. A learned potential (PET-OMat) chose its cut.", "The values leave out spin–orbit coupling."], "caution": "Some of these results are doubtful; see the notes after them.", "structure": {"cell": {"a": 8.514}, "sites": [["Ir", "8c", 0.25, 0.25, 0.25], ["As", "24g", 0, 0.1451, 0.3479]], "relaxed_in": "r²SCAN", "starting_structure": "a measured one from the Crystallography Open Database", "slab": {"atoms": 80, "thickness_A": 21.3, "surface_cell": {"a": 8.51, "b": 8.51, "gamma": 90.0}}}, "values": {"mean_surface_energy_J_per_m2": null, "ionisation_energy_eV": null, "electron_affinity_eV": null}, "ground_state": {"method": "r²SCAN", "program": "dft", "energy_above_hull_meV_per_atom": 0, "magnetic_order": "none"}, "notes_on_the_results": {"notes": ["As cut, the slab has an electric field inside, from a polar cut or from charge that passes between its sides, and it wasn't relaxed. Another termination of this face needn't have one. Such a field tilts a slab's levels, and makes its energy depend on its thickness. So its figures are unreliable, and none is given as a value.", "The remaining notes are on the crystal's structure and ground state.", "In r²SCAN, a gap as narrow as this crystal's is often half the real one, or less."], "on_the_method": {"known_error": "None applies, since it gives no value."}}, "run_times": {"this_property": ["The learned potential PET-OMat, first guess at the structure, which DFT may not use (16 atoms): 9 s on 4 vCPUs (AMD EPYC).", "The learned potential PET-OMat, screening and relaxations of candidate slabs, 4 runs: from 79 s (at most 128 atoms, 1 face) to 4.0 min (at most 128 atoms, 7 faces) on 16 vCPUs, summing to 8.8 min.", "r²SCAN single point, 27 runs: from 11 s (32 atoms, 48 k-points) to 6.5 min (96 atoms, 28 k-points, cell with vacuum) on 16 vCPUs (AMD EPYC), summing to 64 min.", "r²SCAN single point, 4 runs: from 11 s (16 atoms, 128 k-points) to 43 s (32 atoms, 9 k-points, cell with vacuum) on 4 vCPUs (AMD EPYC), summing to 2.0 min.", "r²SCAN relaxation in a fixed cell, 14 runs (cell with vacuum): from 26 s (32 atoms, 9 k-points, 6 steps) to 9.0 min (96 atoms, 15 k-points, 7 steps) on 16 vCPUs (AMD EPYC), summing to 44 min.", "HSE06 single point (16 atoms, 4×4×4 k-mesh): 33 s on 16 vCPUs (AMD EPYC).", "r²SCAN single point with band energies (16 atoms, 4×4×4 k-mesh, bands at 1 k-point): 8 s on 4 vCPUs (AMD EPYC).", "r²SCAN single point with band energies (48 atoms, 16 k-points, bands at 13 k-points, cell with vacuum): 70 s on 16 vCPUs (AMD EPYC).", "HSE06 single point, 5 runs (cell with vacuum): from 2.0 min (32 atoms, 9 k-points) to 15 min (64 atoms, 9 k-points) on 16 vCPUs (AMD EPYC), summing to 47 min.", "Together these used 44 vCPU-hours.", "These runs were for 6 cuts of its faces together."]}}